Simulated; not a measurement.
{"formula": "Na3Tl3CaI8", "space_group": "R-3m", "property": "electric field gradients and quadrupole couplings", "method": {"name": "r²SCAN+rVV10", "program": "dft", "known_error": "In our tests on 74 crystals, 83 quadrupole couplings of various elements lay typically 10% from the measured ones, and within 25% four times in five, though small ones can be far off."}, "notes": ["The gradients are for atoms at rest. Vzz is the tensor's principal value of largest size. A coupling is the size of eQVzz/h, for the isotope's tabulated quadrupole moment Q (Stone, IAEA, INDC(NDS)-0833, 2021). A site's number counts its element's sites in the structure's order.", "Spin–orbit coupling is left out, which can move the gradients at and beside Tl and I. In our tests it moved some heavy elements' by next to nothing, and Bi's in Bi₂Se₃ by over half.", "We haven't compared a gradient at Tl with measurement, so the known error doesn't cover it.", "The remaining notes are on the crystal's structure and ground state.", "Without spin–orbit coupling, the gap in r²SCAN+rVV10 of a halide of Tl or Pb is typically about 10% too narrow.", "With spin–orbit coupling a gap in r²SCAN+rVV10 is usually too narrow, so it needn't be nearer the real one than the gap without."], "structure": {"cell": {"a": 9.181, "c": 24.168}, "sites": [["Na", "9d", 0.5, 0, 0.5], ["Tl", "9e", 0.5, 0, 0], ["Ca", "3b", 0, 0, 0.5], ["I", "6c", 0, 0, 0.2406], ["I", "18h", 0.1642, 0.8358, 0.5732]], "relaxed_in": "r²SCAN+rVV10", "starting_structure": "a calculated one from the Alexandria database"}, "values": {"sites": {"Na": {"Vzz_1e21_V_per_m2": 0.062, "asymmetry": 0.13, "isotope": "23Na", "quadrupole_coupling_size_MHz": 0.157, "highest_NQR_line_MHz": 0.079}, "Tl": {"Vzz_1e21_V_per_m2": -4.21, "asymmetry": 0.23}, "Ca": {"Vzz_1e21_V_per_m2": 0.188, "asymmetry": 0.0, "isotope": "43Ca", "quadrupole_coupling_size_MHz": 0.186, "highest_NQR_line_MHz": 0.04}, "I1": {"Vzz_1e21_V_per_m2": 4.1, "asymmetry": 0.0, "Vzz_axis": "along c", "isotope": "127I", "quadrupole_coupling_size_MHz": 68.2, "highest_NQR_line_MHz": 20.5}, "I2": {"Vzz_1e21_V_per_m2": 2.91, "asymmetry": 0.1, "Vzz_axis": "at 84° to its shortest bond (to Ca)", "isotope": "127I", "quadrupole_coupling_size_MHz": 48.5, "highest_NQR_line_MHz": 14.5}}}, "ground_state": {"method": "r²SCAN+rVV10", "program": "dft", "energy_above_hull_meV_per_atom": 24, "magnetic_order": "none"}, "notes_on_the_results": {"notes": ["By Löwdin's projections, I1's p orbital along the axis of Vzz holds 1.80 electrons, and the two across it 1.84 each on average; I2's p orbital along the axis of Vzz holds 1.80 electrons, and the two across it 1.83 each on average. These counts move charge from anions to cations, so they compare only between sites with like neighbours, and to about 0.03 electron. In our tests an imbalance of under 0.2 electron followed the gradient poorly."]}, "run_times": {"this_property": ["r²SCAN+rVV10 single point with electric field gradients (15 atoms, 4×4×4 k-mesh): 60 s on 4 vCPUs (Intel Xeon).", "r²SCAN+rVV10 single point (15 atoms, 4×4×4 k-mesh): 51 s on 4 vCPUs (Intel Xeon).", "Together these used 7.4 vCPU-minutes."]}}